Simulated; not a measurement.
{"formula": "VNi3Ga2", "space_group": "P4/mmm", "property": "magnetic moments under pressure", "method": {"name": "r²SCAN, from cells of slightly less and more volume with the shape and atoms relaxed, at 0 K", "program": "dft", "known_error": "In our tests of r²SCAN on three strongly magnetic metals, the net moment's fall with pressure was within 12% of the measured one in two of them, but three times too small in YFe₂, and in 29 crystals whose d ln m/d ln V was 1 or more, another meta-GGA found no magnetic order in half, and typically differed by a factor of two in the rest."}, "notes": ["The remaining notes are on the crystal's structure and ground state.", "r²SCAN can give a metal moments that are too large, or that the real one lacks, and can choose the wrong order."], "caution": "Some of these results are doubtful; see the notes after them.", "values": {"log_moment_slope_with_log_volume": null, "hydrostatic_bulk_modulus_GPa": null}, "structure": {"cell": {"a": 2.786, "c": 9.275}, "sites": [["V", "1a", 0, 0, 0], ["Ni", "1d", 0.5, 0.5, 0.5], ["Ni", "2h", 0.5, 0.5, 0.1748], ["Ga", "2g", 0, 0, 0.335]], "relaxed_in": "r²SCAN", "starting_structure": "a calculated one from the Alexandria database"}, "ground_state": {"method": "r²SCAN", "program": "dft", "energy_above_hull_meV_per_atom": 56, "magnetic_order": "antiferromagnetic"}, "notes_on_the_results": {"notes": ["Under pressure the cell's shape doesn't follow smoothly, so the numbers that follow may be far off, and don't count as results. With 2% less and more volume (steps of 0.02 in ln V), and the shape and atoms relaxed, in the same magnetic order, the pressure changes by +3.80 and −3.44 GPa, which is a bulk modulus of 181 GPa. Each 1% of volume changes a by 0.34% and c by 0.32%. The integral of the spin density's size, which is 0.38 μB per atom, changes by −3.48% when squeezed and by +3.66% when stretched, so d ln m/d ln V is 1.79."]}, "run_times": {"this_property": ["r²SCAN relaxation in a fixed cell, 7 runs (12 atoms, 676 k-points, spin-polarised): from 23 s (1 step) to 65 s (3 steps) on 16 vCPUs (Intel Xeon), summing to 5.2 min."]}}